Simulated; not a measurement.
{"step": "CH3C(C)CH2* → CH2C(C)CH2* + H*", "face": "β-Mo₂N(001)", "about": "Part of a network of reactions for the thermal atomic layer deposition of Mo2N on itself. The slab was cut from the crystal at rev-vdW-DF2's lattice (a = 4.244, c = 7.987 Å), and is 10.3 Å thick, with its lowest 67% of atoms held and Mo and N outermost. In rev-vdW-DF2 it had the lowest surface energy of 12 endings with the film's own formula, of 8 low-index faces that aren't polar, each in its smallest cell. In rev-vdW-DF2's tests of this slab with Cl, CO and an adatom, a finer k-mesh than the energies' moved an energy of adsorption by up to 0.03 eV (1.3%), a wider cell (where the site was the same) by 0.01 eV (0.4%), and more held layers by 0.01 eV (0.6%), where the percentages are of those energies' mean size. In rev-vdW-DF2 3.5% of the bulk crystal's phonon modes are imaginary, down to 125i cm⁻¹, so it may distort, though this slab didn't. By that functional's static energies this ending would take up more N wherever the film is stable, so a lone fragment here binds to a face that would probably be partly covered. Vibrations are taken on a rigid slab, so by the reduced mass the stretch of a bond to one of its N, other than H's, can be a quarter or more too low. The film is taken to be this form of the crystal, though it may grow in another, or be amorphous.", "method": "Plane-wave PAW DFT in our DFT code. rev-vdW-DF2 made the structures and vibrations, from starts that learned potentials proposed, and r²SCAN+rVV10, optB88-vdW and RPBE are single points on those structures. optB88-vdW is close kin to rev-vdW-DF2, so their agreement shows little, and RPBE has no dispersion, so it binds large fragments too weakly. A star marks what is adsorbed. Each fragment is alone in its cell on a clean face, where a film that grows is crowded and rough. Energies are electronic, with no zero-point energy unless they say so. The slab is Mo72N36, with its lowest 72 atoms held, in a cell of 1.08 nm² by 27.5 Å, with a dipole correction. Its k-mesh is 2×2 shifted for structures and 3×3 shifted for energies, which are extrapolated from a Gaussian smearing of 0.2 eV. Each energy had a search for lower electronic states. rev-vdW-DF2's also tested for a magnet, and the other methods have spin only where it found one. Wavenumbers are with the slab held still, so by the reduced mass the stretch of a bond to one of its atoms is too low, by up to about half where that atom is much the lighter. Reactants and products are each at their lowest found, and apart, from runs that aren't among those timed here. Atoms count as bonded within 1.22 times the sum of their covalent radii plus 0.1 Å, and hollows of different stacking aren't told apart.", "search": "The learned potential PET-MAD began 18 scans and 40 guesses with the bonds half made, and refined the lowest, which it also tried at 24 other places. Another learned potential climbed from 32 copies of the lowest tops. DFT tried 1 of the lowest paths, and a lower one may exist. Moves between sites and conformers are taken to be faster than the step. One calculator jumped between all these structures, which is the likely cause of any warning on its trajectory's energy.", "known_errors": ["Against 15 barriers of small molecules on Ru, Rh, Ir and NiAl, derived from measurements (three are those of functionals that match molecular beams, one of them RPBE), the mean absolute error was 0.41 eV (46% of the mean size) in rev-vdW-DF2, 0.50 (55%) in r²SCAN+rVV10, 0.35 (39%) in optB88-vdW and 0.16 (18%) in RPBE. On average rev-vdW-DF2 put the 7 from the gas 0.56 eV (77%) too low, the 5 splittings on the surface 0.29 eV (31%) too low and the 3 recombinations 0.28 eV (22%) too high. In rev-vdW-DF2, 29 differences between them of over 0.2 eV (0.87 on average) were 58% off, and 86% had the right sign. So rev-vdW-DF2 missed our pass mark (0.2 eV and 25%, with differences under 50% off and 85% right in sign). RPBE met it. Trends between faces are barely tested. No measured case had a halogen, a precursor or a large ligand, or was on Mo or a silicide.", "A random 162 steps were searched again on PET-MAD alone, about three times as hard and from another seed. In rev-vdW-DF2 its top was over 0.1 eV lower (about 14% of a typical barrier) in 24, and that much higher in 11. Only 10 of the lower ones were converged saddles that lead to the products, and those were at most 0.5 eV lower.", "As a test of the program alone, VASP made r²SCAN+rVV10 single points on the same structures for 1099 steps of smaller fragments without spin. Its barriers differed from our DFT code's by a mean 0.004 eV (0.6% of their mean size), and by at most 0.03."], "outcome": "The top is a saddle that was converged on DFT's forces, with a negative curvature along its mode. DFT relaxations from its two sides gave the structures before and after it. Those could stop at 0.05 eV/Å, so either may be a shelf and no true minimum.", "top_above_the_reactants_eV": {"rev-vdW-DF2": 0.37, "r²SCAN+rVV10": 0.41, "optB88-vdW": 0.43, "RPBE": 0.47, "range": "0.10 eV, 24% of their mean size (0.06 eV without RPBE)"}, "reaction_energy_eV": {"rev-vdW-DF2": -0.52, "r²SCAN+rVV10": -0.53, "optB88-vdW": -0.45, "RPBE": -0.38, "range": "0.15 eV, 32% of their mean size (0.08 eV without RPBE)", "signs": "agree"}, "rates": {"about": "By transition-state theory, at kT/h over the highest in free energy of the top and the two sides, with no tunnelling, diffusion or count of equivalent paths. Where two fragments meet, a constant is per site, and is to be multiplied by both coverages. The adsorbate's atoms vibrate harmonically on a rigid slab, with imaginary modes and those under 50 cm⁻¹ raised to that, which understates the entropy of what is loosely bound.", "°C": [200, 300, 400], "forward": {"rev-vdW-DF2_zero_point_change_to_the_top_eV": -0.14, "rev-vdW-DF2_prefactor_over_the_top_at_300_°C_per_s": "2.5e+12", "log10_rate_constant_per_s": {"rev-vdW-DF2": [9.9, 10.4, 10.7], "r²SCAN+rVV10": [9.5, 10.1, 10.4], "optB88-vdW": [9.4, 9.9, 10.3], "RPBE": [8.9, 9.5, 10.0], "range": [1.0, 0.9, 0.7], "range_without_RPBE": [0.5, 0.5, 0.4]}}, "backward": {"rev-vdW-DF2_zero_point_change_to_the_top_eV": 0.03, "rev-vdW-DF2_prefactor_over_the_top_at_300_°C_per_s": "1.1e+13", "log10_rate_constant_per_s": {"rev-vdW-DF2": [3.2, 4.9, 6.2], "r²SCAN+rVV10": [2.7, 4.5, 5.8], "optB88-vdW": [3.4, 5.1, 6.3], "RPBE": [3.7, 5.4, 6.5], "range": [1.0, 0.9, 0.7], "range_without_RPBE": [0.7, 0.6, 0.5]}}}, "in_rev-vdW-DF2": {"apart": {"CH3C(C)CH2*": "C to 4 Mo; C to 1 Mo (×2)", "CH2C(C)CH2*": "C to 4 Mo; C to 2 Mo; C to 1 Mo (×2)", "H*": "H to 4 Mo"}, "along_the_path": {"before": {"eV_against_the_top_on_the_structures_mesh": -0.38, "parting_C6–H7_Å": 1.11, "bonded": "C to 4 Mo; C to 1 Mo (×2)"}, "top": {"eV_against_the_top_on_the_structures_mesh": 0.0, "parting_C6–H7_Å": 1.54, "bonded": "C to 4 Mo; C to 2 Mo; C to 1 Mo (×2); H to 1 Mo"}, "after": {"eV_against_the_top_on_the_structures_mesh": -0.83, "parting_C6–H7_Å": 2.99, "bonded": "C to 4 Mo; C to 2 Mo; C to 1 Mo (×2); H to 3 Mo"}}, "at_the_top": {"bonds_to_the_slab_Å": {"C1–Mo(s)": [2.14, 2.19, 2.33, 2.37], "C2–Mo(s)": [2.46, 2.51], "C3–Mo(s)": [2.25], "C6–Mo(s)": [2.31], "H7–Mo(s)": [1.79]}, "own_bonds_Å": {"C1–C2": 1.44, "C2–C3": 1.45, "C3–H4": 1.09, "C3–H5": 1.09, "C2–C6": 1.48, "C6–H8": 1.1, "C6–H9": 1.1}, "bader_charge_e": -1.33, "bader_charges_e": {"C1": -0.85, "C2": -0.07, "C3": -0.25, "H4": 0.04, "H5": 0.01, "C6": -0.17, "H7": -0.13, "H8": 0.03, "H9": 0.05}, "work_function_eV": {"clean": 4.15, "with_it": 3.9}, "d_band_centre_of_the_bonded_atoms_when_clean_eV": -0.3, "largest_move_of_a_slab_atom_Å": 0.18, "wavenumbers_cm-1": "965i 147 191 233 311 336 356 399 458 572 609 659 832 855 874 987 1059 1076 1239 1288 1392 1404 1671 2989 3006 3057 3084", "structure_Å": "C1 0.00 0.00 0.75; C2 0.02 -1.02 1.76; C3 1.30 -1.60 2.09; H4 2.08 -0.89 2.37; H5 1.30 -2.53 2.68; C6 -1.28 -1.63 2.13; H7 -2.19 -2.47 1.23; H8 -1.20 -2.47 2.83; H9 -2.02 -0.89 2.47; Mo(s) -1.47 -1.61 -0.17; Mo(s) 1.44 1.30 -0.25; Mo(s) -1.36 1.31 -0.25; Mo(s) 1.44 -1.58 -0.16"}}, "run_times": ["a search for a fragment's poses with the learned potential PET-MAD (117 atoms): 705 s on 16 vCPUs (AMD EPYC).", "a search for a step's saddles with the learned potential PET-MAD (117 atoms): 715 s on 16 vCPUs (AMD EPYC).", "rev-vdW-DF2 search for a saddle and its ends in our DFT code, with the learned potential PET-MAD choosing the steps (117 atoms): 3,458 s on 16 vCPUs (Intel Xeon).", "rev-vdW-DF2 relaxation of a slab in our DFT code (108 atoms): 56 s on 16 vCPUs (AMD EPYC).", "rev-vdW-DF2 single point on a slab in our DFT code, with a search for lower electronic states, 3 runs (108 to 117 atoms): 31 to 1,487 s each on 16 vCPUs (AMD EPYC, Intel Xeon).", "r²SCAN+rVV10 single point on a slab in our DFT code, with a search for lower electronic states, 2 runs (108 to 117 atoms): 227 to 731 s each on 16 vCPUs (AMD EPYC, Intel Xeon).", "optB88-vdW single point on a slab in our DFT code, with a search for lower electronic states, 2 runs (108 to 117 atoms): 95 to 144 s each on 16 vCPUs (AMD EPYC, Intel Xeon).", "RPBE single point on a slab in our DFT code, with a search for lower electronic states, 2 runs (108 to 117 atoms): 122 to 329 s each on 16 vCPUs (Intel Xeon).", "searches for saddles and their ends with a learned potential, and not DFT (117 atoms): 17 s on one shared H100.", "rev-vdW-DF2 force constants of an adsorbate by finite differences in our DFT code, 2 runs (117 atoms): 762 to 791 s each on 16 vCPUs (AMD EPYC)."]}